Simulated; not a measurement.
{"formula": "Hf2Ga3Al3", "space_group": "Pmmm", "property": "Bader charges", "method": {"name": "r²SCAN, with Bader's analysis of the density", "program": "our DFT code", "known_error": "In our tests on over 100 crystals, our DFT code's and VASP's mean charges of an element differed by 0.01 e in the median, and by about 0.3 e at most, in perchlorates, where our DFT code's match a calculation with all the electrons."}, "notes": ["Sites are numbered by element in the order of the structure's list, and are given only where an element's atoms differ by 0.05 e or more.", "A Bader charge is not an oxidation state: in a salt it's usually smaller, and in an alloy it also counts how the atoms share the space.", "Our own script averages the atoms' charges, and gives any maximum of the density on a bond between two like atoms of a non-metal or metalloid to those atoms.", "Electrons between the atoms, as in an electride, count as an atom's unless the density has a maximum there.", "The values leave out spin–orbit coupling."], "structure": {"cell": {"a": 4.007, "b": 4.059, "c": 8.202}, "sites": [["Hf", "2q", 0, 0, 0.2439], ["Ga", "1b", 0.5, 0, 0], ["Ga", "2t", 0.5, 0.5, 0.2599], ["Al", "1d", 0.5, 0, 0.5], ["Al", "1e", 0, 0.5, 0], ["Al", "1g", 0, 0.5, 0.5]], "relaxed_in": "r²SCAN", "starting_structure": "a calculated one from the Alexandria database"}, "values": {"mean_charges_e": {"Hf": 1.03, "Ga": -0.87, "Al": 0.19}, "charges_of_unlike_sites_e": {"Ga1": -0.75, "Ga2": -0.94, "Al1": 0.12, "Al2": 0.26, "Al3": 0.17}, "mean_basin_volumes_Å3": {"Hf": 15.7, "Ga": 19.2, "Al": 14.8}}, "ground_state": {"method": "r²SCAN", "program": "our DFT code", "energy_above_hull_meV_per_atom": 63, "magnetic_order": "none"}, "run_times": {"this_property": ["Our DFT code, r²SCAN single point with Bader charges (8 atoms, 648 k-points): 26 s on 4 vCPUs (AMD EPYC)."]}}